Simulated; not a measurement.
{"material": "amorphous Hf₃₇Al₂₈Y₂₆La₉ oxide", "family": "amorphous high-κ oxides", "design": {"base": "Hf", "second": "Y", "second_percent": 26, "third": "Al", "third_percent": 28, "fourth": "La", "fourth_percent": 9, "nitrogen": 0}, "nominal_atomic_percent": {"Al": 10.43, "Hf": 13.78, "La": 3.35, "O": 62.76, "Y": 9.68}, "method": "One cell of this glass, which learned potentials quenched from the melt and DFT then relaxed. One cell's values scatter about the glass's. Springs kept the hot anions from pairing. So fast a quench leaves more disorder than a real glass has, and the composition may really crystallise or unmix. VASP then calculated the cells in r²SCAN+rVV10 at one k-point, without spin. A cell counts as relaxed if no force is over 0.15 eV/Å. A learned potential proposes how the ions follow a strain or a field, and directions in which it slides are pinned. That can leave one cell's modulus a fifth too high. The moduli are Voigt's averages, an upper bound. Neighbours are counted within 1.32 times the cation's usual distance to its three nearest anions, and their means are over the cations. The mean bond length averages each kind of bond's median. The formation energy is from the elements' crystals and molecules, whose runs had their own cutoff and k-meshes, with no correction. The electrons' responses are plain r²SCAN's. The spectrum is of independent electrons on a finer mesh, with the empty bands raised by HSE06's shift. Tauc's line is fitted where α is 30,000 to 200,000 per cm, and no gap is given where it ends well below the cells' lowest transitions. The index is at 633 nm, from ε∞ in a finite field, with that spectrum's dispersion.", "check_against_measurements": {"summary": "Against measurements on dense films and bulk glasses of oxides and oxynitrides, this method's mean error, and its root-mean-square error in a change, were: density 1% low and 5% (45 cases); Young's modulus 18% low and 21% (29 cases); index 1% high and 3% (34 cases); dielectric constant κ 3% low and 37% (76 cases); Tauc gap 13% low and 23% (31 cases, and 1 with no value). Over amorphous materials of all sorts, they were 1% high and 2% for 50 bond lengths, and 1% high and 13% for 53 coordination numbers. No formation energy or thermal conductivity was compared.", "properties": {"density": {"bar": "met", "least_change_taken_as_resolved": "12%"}, "Young's modulus": {"bar": "missed, with an error in a change of 21% (23% among films), against a bar of 11% and 64% for predicting no change", "least_change_taken_as_resolved": "26%"}, "refractive index": {"bar": "missed, with an error in a change of 4.1% among films, against a bar of 3.5% and 19% for predicting no change", "least_change_taken_as_resolved": "7%"}, "dielectric constant κ": {"bar": "missed, with an error in a change of 37% (45% among films), against a bar of 15% and 90% for predicting no change", "least_change_taken_as_resolved": "57%"}, "Tauc gap": {"bar": "missed, with an error in a change of 23%, against a bar of 9% and 39% for predicting no change", "least_change_taken_as_resolved": "26%"}, "mean bond length": {"bar": "missed, with an error in a change of 2.7% among films, against a bar of 2% and 22% for predicting no change", "least_change_taken_as_resolved": "4%"}, "mean coordination number": {"bar": "missed, with an error in a change of 13% (15% among films), against a bar of 10% and 69% for predicting no change", "least_change_taken_as_resolved": "17%"}}}, "atoms_in_the_cell": {"Al": 10, "Hf": 14, "La": 3, "O": 61, "Y": 9}, "density_g_per_cm3": 6.659, "youngs_modulus_gpa": 113.858, "mean_coordination": 5.972, "mean_bond_length_angstrom": 2.141, "formation_energy_ev_per_atom": -3.637, "static_dielectric_constant": 16.731, "refractive_index": 1.964, "tauc_gap_ev": 5.625, "bulk_modulus_gpa": 101.491, "shear_modulus_gpa": 43.357, "electronic_dielectric_constant": 3.758, "hse06_gap_between_levels_at_gamma_ev": 4.864, "failures": [], "structure_from_the_learned_potential": {"cubic_cell_side_angstrom": 10.759, "positions_angstrom": {"Al": [[1.13, 1.344, 6.287], [0.877, 10.347, 0.643], [2.806, 4.847, 2.225], [1.944, 5.016, 5.093], [10.635, 6.641, 9.195], [0.396, 7.276, 1.609], [6.733, 0.286, 9.512], [2.712, 5.617, 8.146], [7.257, 2.746, 8.658], [2.216, 8.056, 10.548]], "Hf": [[3.072, 7.901, 3.06], [9.742, 6.734, 5.509], [1.094, 8.804, 7.619], [8.676, 1.919, 5.243], [4.882, 8.325, 8.37], [9.207, 4.691, 0.189], [1.471, 3.386, 10.216], [5.866, 9.856, 1.898], [9.669, 0.684, 8.689], [8.494, 7.421, 2.735], [5.377, 6.697, 0.527], [5.559, 1.667, 3.555], [4.669, 6.772, 5.633], [8.516, 8.616, 10.018]], "La": [[8.91, 1.348, 1.459], [3.174, 0.494, 9.051], [4.545, 3.079, 6.435]], "O": [[6.302, 3.869, 7.603], [2.711, 4.978, 9.756], [9.574, 2.383, 3.545], [0.063, 4.828, 9.411], [7.011, 6.438, 1.662], [0.223, 5.186, 5.214], [7.045, 0.57, 2.704], [1.408, 0.745, 4.672], [9.206, 8.463, 1.11], [5.49, 2.965, 2.037], [2.819, 1.308, 6.84], [0.24, 2.255, 8.907], [5.599, 0.408, 5.358], [2.153, 9.25, 4.006], [4.65, 8.431, 4.475], [10.586, 2.49, 6.046], [8.158, 3.758, 1.569], [3.775, 2.157, 4.352], [8.435, 2.104, 7.377], [1.717, 9.448, 9.607], [4.247, 6.364, 7.607], [5.461, 5.194, 4.92], [8.168, 1.557, 9.868], [3.821, 7.619, 10.002], [10.107, 10.54, 10.419], [1.36, 6.78, 8.055], [8.601, 5.641, 3.956], [5.813, 1.874, 9.368], [1.988, 0.959, 0.436], [1.713, 8.798, 1.361], [5.274, 10.171, 8.863], [2.889, 6.464, 4.66], [0.269, 8.247, 5.914], [3.153, 2.638, 9.319], [0.79, 7.055, 10.64], [0.411, 0.002, 7.308], [10.692, 3.408, 0.922], [5.785, 5.148, 10.124], [0.203, 0.184, 2.222], [1.925, 4.051, 3.583], [8.029, 10.122, 8.573], [8.563, 8.112, 4.757], [6.506, 7.714, 9.619], [10.112, 8.33, 8.669], [4.301, 0.221, 2.623], [10.543, 7.763, 3.236], [2.556, 4.524, 6.682], [8.874, 6.538, 9.859], [3.184, 9.099, 7.224], [4.433, 5.477, 1.889], [6.968, 10.072, 0.242], [9.021, 5.886, 7.135], [6.112, 7.888, 6.758], [6.932, 2.811, 4.596], [8.291, 4.083, 9.199], [6.944, 8.735, 3.052], [9.888, 5.958, 1.635], [2.69, 3.424, 1.199], [8.784, 0.012, 5.113], [1.917, 6.373, 2.158], [4.539, 8.299, 1.653]], "Y": [[2.19, 1.605, 2.661], [6.61, 4.634, 3.026], [6.921, 9.429, 5.208], [10.306, 4.34, 3.148], [3.49, 10.498, 5.242], [9.999, 3.887, 7.606], [7.091, 5.792, 8.377], [10.738, 9.785, 4.169], [4.659, 3.44, 10.736]]}}, "structure_relaxed_by_dft": {"cubic_cell_side_angstrom": 10.736, "positions_angstrom": {"Al": [[1.11, 1.339, 6.268], [0.863, 10.313, 0.581], [2.794, 4.844, 2.202], [1.94, 4.996, 5.088], [10.588, 6.618, 9.146], [0.351, 7.286, 1.596], [6.726, 0.285, 9.499], [2.707, 5.595, 8.141], [7.249, 2.756, 8.634], [2.201, 8.012, 10.54]], "Hf": [[3.056, 7.889, 3.041], [9.767, 6.74, 5.493], [1.103, 8.786, 7.617], [8.633, 1.909, 5.232], [4.876, 8.303, 8.378], [9.185, 4.683, 0.192], [1.459, 3.347, 10.199], [5.864, 9.834, 1.879], [9.625, 0.686, 8.622], [8.479, 7.38, 2.754], [5.381, 6.68, 0.513], [5.53, 1.671, 3.533], [4.647, 6.774, 5.625], [8.552, 8.633, 10.026]], "La": [[8.889, 1.339, 1.449], [3.167, 0.499, 9.025], [4.551, 3.042, 6.447]], "O": [[6.317, 3.885, 7.566], [2.713, 4.956, 9.757], [9.55, 2.352, 3.543], [0.07, 4.811, 9.405], [7.013, 6.419, 1.656], [0.215, 5.135, 5.242], [7.026, 0.548, 2.74], [1.383, 0.751, 4.651], [9.3, 8.415, 1.152], [5.481, 2.944, 2.004], [2.797, 1.305, 6.819], [0.226, 2.24, 8.88], [5.58, 0.438, 5.374], [2.141, 9.242, 3.989], [4.638, 8.429, 4.46], [10.538, 2.47, 6.039], [8.153, 3.739, 1.582], [3.75, 2.157, 4.336], [8.401, 2.084, 7.355], [1.69, 9.435, 9.624], [4.22, 6.368, 7.598], [5.435, 5.205, 4.891], [8.148, 1.565, 9.835], [3.8, 7.58, 9.986], [10.04, 10.476, 10.361], [1.354, 6.757, 8.03], [8.589, 5.614, 3.962], [5.799, 1.872, 9.31], [1.934, 1.0, 0.38], [1.692, 8.782, 1.365], [5.243, 10.135, 8.97], [2.862, 6.457, 4.653], [0.283, 8.264, 5.902], [3.154, 2.646, 9.253], [0.757, 7.048, 10.599], [0.415, 10.734, 7.296], [10.652, 3.36, 0.922], [5.802, 5.135, 10.08], [0.202, 0.183, 2.174], [1.914, 4.059, 3.564], [7.991, 10.091, 8.539], [8.52, 8.07, 4.768], [6.492, 7.711, 9.63], [10.092, 8.328, 8.643], [4.288, 0.218, 2.59], [10.538, 7.675, 3.294], [2.558, 4.503, 6.675], [8.85, 6.544, 9.863], [3.183, 9.102, 7.249], [4.43, 5.443, 1.85], [7.036, 10.065, 0.266], [9.086, 5.94, 7.182], [6.094, 7.879, 6.758], [6.891, 2.818, 4.583], [8.294, 4.083, 9.167], [6.945, 8.709, 3.02], [9.867, 5.926, 1.641], [2.678, 3.406, 1.195], [8.772, 0.001, 5.112], [1.924, 6.375, 2.107], [4.546, 8.278, 1.642]], "Y": [[2.163, 1.594, 2.64], [6.596, 4.619, 3.021], [6.899, 9.41, 5.186], [10.278, 4.312, 3.142], [3.475, 10.487, 5.224], [9.992, 3.898, 7.578], [7.101, 5.813, 8.343], [10.71, 9.77, 4.138], [4.635, 3.453, 10.692]]}}, "run_times": ["melt and quench on the learned potential PET-MAD-S 1.6 (with VASP's single points, to correct its pressure), 6 runs (97 to 102 atoms): 7,009 to 11,904 s each on 4 vCPUs (AMD EPYC).", "r²SCAN+rVV10 relaxation in VASP, 6 runs (97 to 102 atoms): 347 to 1,379 s each on 16 vCPUs (AMD EPYC).", "r²SCAN response to a field in VASP, 4 runs (97 to 102 atoms): 1,007 to 2,580 s each on 16 vCPUs (AMD EPYC, Intel Xeon).", "r²SCAN+rVV10 force constants in VASP, 4 runs (97 to 102 atoms): 493 to 1,119 s each on 16 vCPUs (AMD EPYC, Intel Xeon).", "r²SCAN+rVV10 elastic constants in VASP, 6 runs (97 to 102 atoms): 893 to 2,672 s each on 16 vCPUs (AMD EPYC, Intel Xeon).", "HSE06 levels in VASP, 4 runs (97 to 102 atoms): 286 to 449 s each on 16 vCPUs (AMD EPYC).", "r²SCAN optical spectrum in VASP, 4 runs (97 to 102 atoms): 774 to 1,197 s each on 16 vCPUs (AMD EPYC, Intel Xeon)."]}